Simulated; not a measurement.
{"formula": "Ni3AsP", "space_group": "P2_1/c", "property": "relaxed structure and formation energy", "method": {"name": "r²SCAN", "program": "dft", "known_error": "On compounds other than oxides and halides in our tests, it missed measured formation enthalpies by 0.06 eV per atom and volumes by 1.6% on average. Its competing phases and elements may have used any of our builds. Put on one zero, their energies agreed within 0.13 meV per atom in nine of ten, but about one magnetic run in fifty ended in another state."}, "notes": ["A learned potential took the relaxation's first steps, and DFT finished it. No distortion of lower symmetry was looked for, except any that an order of spins or orbitals brings, so the crystal may be unstable against one.", "The hull is built from a list of measured and predicted phases of these elements, in the same method. Most of those were relaxed by a learned potential and then loosely by DFT, which in a few left the potential's cell as it was.", "In our tests the cohesive energies of 22 transition metals missed by 0.4 eV per atom on average, and a compound carries its elements' errors in proportion.", "The states at the Fermi level are averaged over about 0.1 eV.", "A label such as Ni1 counts that element's sites, in the structure's order.", "Our list of phases has no other structure of this formula, so none was compared."], "values": {"formation_energy_eV_per_atom": -0.36, "energy_above_hull_meV_per_atom": 75, "cohesive_energy_eV_per_atom": 4.4, "band_gap_eV": 0.0, "states_at_fermi_level_per_eV_per_atom": 0.38, "unenhanced_sommerfeld_coefficient_mJ_per_K2_per_mol_of_atoms": 0.89, "density_g_per_cm3": 7.41, "volume_Å3_per_atom": 12.64, "magnetic_order": "none", "dimensions_of_bonding": 3, "is_polar": false, "nearest_neighbours_Å": {"Ni–P": 2.16, "Ni–As": 2.36}, "neighbours": {"Ni1": "3 P (2 at 2.16 and 1 at 2.22 Å), 1 As at 2.41 Å and 7 Ni at 2.44 to 2.67 Å [NiP₃As tetrahedron, angles 97 to 122°]", "Ni2": "3 P (1 at 2.22, 1 at 2.37 and 1 at 2.43 Å), 2 As at 2.42 and 2.53 Å and 5 Ni at 2.57 to 2.78 Å", "Ni3": "2 P at 2.30 and 2.52 Å, 3 As (1 at 2.36, 1 at 2.41 and 1 at 2.47 Å) and 4 Ni at 2.49 to 2.73 Å", "As": "6 Ni at 2.36 to 2.53 Å", "P": "8 Ni at 2.16 to 2.52 Å"}, "lowest_mixture_of_other_formulas": [{"formula": "Ni2P", "space_group": "Fm-3m", "share_of_atoms": 0.6, "formation_energy_eV_per_atom": -0.524, "structure_is_from": "Alexandria"}, {"formula": "Ni11As8", "space_group": "P4_12_12", "share_of_atoms": 0.271, "formation_energy_eV_per_atom": -0.309, "structure_is_from": "the Materials Project"}, {"formula": "NiAs2", "space_group": "Pnnm", "share_of_atoms": 0.129, "formation_energy_eV_per_atom": -0.28, "structure_is_from": "the Materials Project"}], "energy_above_that_mixture_meV_per_atom": 75}, "structure": {"cell": {"a": 6.36, "b": 5.543, "c": 7.225, "beta": 97.05}, "sites": [["Ni", "4e", 0.0938, 0.1388, 0.1127], ["Ni", "4e", 0.1977, 0.5366, 0.941], ["Ni", "4e", 0.277, 0.0435, 0.8161], ["As", "4e", 0.4553, 0.2443, 0.593], ["P", "4e", 0.0752, 0.7439, 0.6622]], "relaxed_in": "r²SCAN", "before_relaxation": {"source": "a calculated one from the Alexandria database", "space_group": "P2_1/c", "cell": {"a": 6.406, "b": 5.627, "c": 7.257, "beta": 96.94}, "sites": [["Ni", "4e", 0.0946, 0.1381, 0.112], ["Ni", "4e", 0.1964, 0.5355, 0.9418], ["Ni", "4e", 0.2749, 0.0447, 0.8136], ["As", "4e", 0.4581, 0.2474, 0.5921], ["P", "4e", 0.0773, 0.7424, 0.6633]]}}, "notes_on_the_results": {"notes": ["Through its 1 As and 3 P, Ni1 shares edges with 7 Ni, and corners with 12 Ni (Ni–P/As–Ni 113 to 168°). Through its 2 As and 3 P, Ni2 shares edges with 9 Ni, and corners with 13 Ni (Ni–P/As–Ni 110 to 169°). Through its 3 As and 2 P, Ni3 shares edges with 8 Ni, and corners with 13 Ni (Ni–As/P–Ni 110 to 169°).", "The formation energy is relative to ferromagnetic fcc Ni, black As (not its usual form) and black P (measured enthalpies usually start from red P or else from white P, which lies higher).", "The Ni₂P in the mixture lies 33 meV per atom below a measured form, which is in space group P-62m (COD 1537576).", "No lower state came from starting with parallel spins."]}, "run_times": {"relaxation_and_ground_state": ["The learned potential PET-OMat, first guess at the structure, which DFT may not use (20 atoms): 9 s on 4 vCPUs (Intel Xeon).", "r²SCAN single point (20 atoms, 36 k-points, spin-polarised): 35 s on 4 vCPUs (Intel Xeon).", "r²SCAN single point, 4 runs (20 atoms): from 18 s (150 k-points, light settings) to 43 s (150 k-points, spin-polarised, light settings) on 16 vCPUs (Intel Xeon), summing to 2.2 min.", "r²SCAN relaxation (20 atoms, 150 k-points, 6 steps): 29 s on 16 vCPUs (Intel Xeon).", "r²SCAN single point with band energies (20 atoms, 180 k-points, bands at 266 k-points): 70 s on 16 vCPUs (Intel Xeon).", "Together these used 65 vCPU-minutes."]}}